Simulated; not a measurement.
{"formula": "V12CuGe3", "space_group": "Pmmm", "property": "magnetic ground state among collinear orders", "method": {"name": "r²SCAN", "program": "dft", "known_error": "On metals of V to Ni other than oxides and halides in our tests, it told rightly whether a magnet has a net moment or is an antiferromagnet in 82 of 96, made strong magnets' net moments 14% too large on average, and gave moments to 13 of 22 that have no magnetic order. Its competing phases and elements may have used any of our builds. Put on one zero, their energies agreed within 0.13 meV per atom in nine of ten, but about one magnetic run in fifty ended in another state."}, "notes": ["The moments are spins alone, and a site's is that within a sphere whose radius is about 0.4 of its atom's shortest bond.", "A label such as V1 counts that element's sites, in the structure's order.", "Plain r²SCAN's moments in the antiferromagnetic metals that we tested were about right where the measured ones are large, but 1 to 2 μB too high where those are about 2 μB or less. Plain r²SCAN also gives moments, small or large, to many metals that have no magnetic order."], "caution": "Some of these results are doubtful; see the notes after them.", "values": {"magnetic_order": "antiferromagnetic", "kind_of_order_is_decided_in_this_method": true, "net_moment_μB_per_formula_unit": 0.0, "site_moments_μB": {"V1": [1.07, -1.07], "V2": [0.43, -0.43], "V3": [0.84, -0.84], "V4": [0.45, -0.45], "V5": [0.17, -0.17]}, "list_of_orders": [{"order": "spins opposed in all of the V1–V1 pairs at 2.33 Å (0.4 to 1.0 μB on only 1/3 of the V)", "energy_meV_per_magnetic_atom": -8.9}, {"order": "spins opposed in all of the V3–V3 pairs at 2.27 Å and all of the V1–V1 pairs at 2.33 Å (0.2 to 1.0 μB on only half of the V)", "energy_meV_per_magnetic_atom": -7.2}, {"order": "spins opposed in none of the V3–V3 pairs at 2.27 Å, all of the V1–V1 pairs at 2.33 Å and all of the V5–V5 pairs at 2.34 Å (0.2 to 1.0 μB on only 5/6 of the V)", "energy_meV_per_magnetic_atom": -2.4}, {"order": "parallel spins (0.3 to 0.5 μB on only 2/3 of the V)", "energy_meV_per_magnetic_atom": 0}]}, "structure": {"cell": {"a": 4.746, "b": 4.73, "c": 9.485}, "sites": [["V", "2m", 0, 0.2525, 0], ["V", "2n", 0, 0.2508, 0.5], ["V", "2s", 0.5, 0, 0.1214], ["V", "2s", 0.5, 0, 0.3699], ["V", "4x", 0.2516, 0.5, 0.2513], ["Cu", "1f", 0.5, 0.5, 0], ["Ge", "1h", 0.5, 0.5, 0.5], ["Ge", "2q", 0, 0, 0.2523]], "relaxed_in": "r²SCAN", "starting_structure": "a calculated one from the Alexandria database"}, "ground_state": {"method": "r²SCAN", "program": "dft", "energy_above_hull_meV_per_atom": 24}, "notes_on_the_results": {"notes": ["By their coarse meshes of k-points, the list's energies can be several meV off.", "Spins are opposed in all of the V3–V3 pairs at 2.30 Å and in all of the V1–V1 pairs at 2.34 Å. The spins form alternating (012) layers, 1.7 Å apart.", "No state is clearly lower than this one, of those found from 56 collinear starts. The list's distances and energies, per magnetic atom, are from rougher runs with fewer k-points, on the structure relaxed from parallel spins. The order that ends lowest has all of V3–V3 at 2.27 Å, all of V1–V1 at 2.33 Å, none of V5–V5 at 2.34 Å, all of V3–V4 at 2.37 Å and all of V4–V5 at 2.87 Å opposed. With the two compared states relaxed and with the full k-points, this state lies 11.1 meV per magnetic atom below parallel spins. The list leaves out further states, from −2.2 up. The atoms that count as magnetic here are 1/3 of the V.", "In its magnetic order, a distortion shifts atoms by up to 0.05 Å, which is averaged out in the structure that is given."]}}